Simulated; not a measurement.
{"formula": "SbB3O6", "space_group": "C2", "property": "Seebeck coefficient against doping and temperature", "of": {"carriers": "electrons"}, "method": {"name": "Boltzmann equation at a constant relaxation time, on r²SCAN's bands with spin–orbit coupling", "program": "The DFT code and BoltzTraP2 26.3.1", "known_error": "In our only tests with gaps over 1 eV in r²SCAN, on three oxides and TiCoSb, whose gaps reach 2.2 eV, it fell short of all 14 measured coefficients, typically by a third."}, "notes": ["BoltzTraP2 interpolated the bands from 335 k-points that symmetry leaves distinct, and misses further points near the edges by about 1 meV.", "Each mass is that of one parabolic band with as many electrons and the same conductivity or Seebeck coefficient.", "The values without an axis are for grains of all orientations side by side. In so low a symmetry the axes are the conductivity's principal ones, which are found anew at each doping and temperature.", "While one sign of carrier conducts, the coefficient depends on how the relaxation time changes with energy, and not on its length. The second set of values has scattering in proportion to the density of states, which in doped crystals missed measurements by more, nearly always falling short, and sometimes had the wrong sign.", "The highest power factor is sought among the dopings of 10¹⁷ to 10²¹ per cm³ that give the coefficient the carriers' own sign, and leave the Fermi level within 0.5 eV of the gap.", "Doping only moves the Fermi level in the static crystal's bands, which is crude at 10²¹ per cm³. Phonon drag and polarons are left out, and whether the crystal can be so doped or so heated isn't calculated.", "The remaining notes are on the crystal's structure and ground state.", "The gap in r²SCAN is typically 20 to 30% too narrow, by our tests."], "structure": {"cell": {"a": 7.122, "b": 5.016, "c": 6.421, "beta": 105.62}, "sites": [["Sb", "2a", 0, 0, 0], ["B", "2b", 0, 0.7339, 0.5], ["B", "4c", 0.2454, 0.5781, 0.302], ["O", "4c", 0.0932, 0.9133, 0.6876], ["O", "4c", 0.1481, 0.5671, 0.4536], ["O", "4c", 0.1984, 0.7259, 0.1166]], "relaxed_in": "r²SCAN", "starting_structure": "a calculated one, made by putting other elements into a structure from the Materials Project or the Crystallography Open Database and relaxing it with the learned potential PET-OMat"}, "values": {"net_doping_per_cm3": [1e+18, 1e+19, 1e+20, 1e+21], "seebeck_coefficient_microvolt_per_K": {"300 K": [-488, -293, -120, -31], "600 K": [-580, -383, -195, -66], "900 K": [-639, -442, -250, -99]}, "seebeck_coefficient_with_scattering_by_density_of_states_microvolt_per_K": {"300 K": [-437, -243, -80, 0], "600 K": [-523, -326, -141, -5], "900 K": [-574, -376, -184, -22]}, "seebeck_coefficient_by_axis_microvolt_per_K": {"best conducting": {"300 K": [-486, -290, -118, -30], "600 K": [-577, -379, -192, -59], "900 K": [-632, -434, -242, -87]}, "second": {"300 K": [-490, -294, -121, -30], "600 K": [-582, -385, -196, -61], "900 K": [-639, -441, -248, -129]}, "third": {"300 K": [-493, -298, -123, -37], "600 K": [-587, -390, -202, -84], "900 K": [-654, -457, -266, -90]}}, "conductivity_over_relaxation_time_1e18_per_ohm_m_s": {"300 K": [0.029, 0.29, 2.8, 20], "600 K": [0.027, 0.26, 2.5, 18], "900 K": [0.023, 0.23, 2.2, 16]}, "conductivity_over_relaxation_time_by_axis_1e18_per_ohm_m_s": {"best conducting": {"300 K": [0.044, 0.44, 4.1, 28], "600 K": [0.04, 0.39, 3.8, 26], "900 K": [0.034, 0.34, 3.2, 22]}, "second": {"300 K": [0.024, 0.24, 2.3, 16], "600 K": [0.022, 0.22, 2.1, 15], "900 K": [0.019, 0.19, 1.9, 14]}, "third": {"300 K": [0.019, 0.19, 1.9, 15], "600 K": [0.018, 0.18, 1.8, 14], "900 K": [0.017, 0.17, 1.6, 13]}}, "fermi_level_above_the_conduction_band_bottom_eV": {"300 K": [-0.08, -0.02, 0.07, 0.31], "600 K": [-0.22, -0.1, 0.04, 0.29], "900 K": [-0.39, -0.21, -0.02, 0.25]}, "conductivity_mass_in_electron_masses": {"300 K": [0.98, 0.98, 1.0, 1.4], "600 K": [1.1, 1.1, 1.1, 1.5], "900 K": [1.2, 1.2, 1.3, 1.7]}, "seebeck_mass_in_electron_masses": {"300 K": [0.96, 0.96, 0.97, 1.0], "600 K": [0.98, 0.98, 0.99, 1.1], "900 K": [1.0, 1.0, 1.0, 1.2]}, "highest_power_factor_over_relaxation_time_1e10_W_per_m_K2_s": {"300 K": 4.0, "600 K": 10, "900 K": 18}, "doping_at_that_power_factor_per_cm3": {"300 K": 8e+19, "600 K": 2e+20, "900 K": 4e+20}, "seebeck_coefficient_at_that_power_factor_microvolt_per_K": {"300 K": -137, "600 K": -144, "900 K": -147}, "gap_of_these_bands_eV": 4.43}, "ground_state": {"method": "r²SCAN", "program": "dft", "energy_above_hull_meV_per_atom": 0, "magnetic_order": "none"}, "notes_on_the_results": {"notes": ["The bands have a gap of 4.43 eV, against a gap of 4.46 eV without spin–orbit coupling.", "Within 0.3 eV of their bottom, the conduction bands have minima at the zone-boundary point k = (0, 0, 0.5) (one valley). Here k is in the reciprocal axes of the conventional cell. Valleys with a barrier of under 15 meV between them count as one."]}, "run_times": {"this_property": ["r²SCAN+SOC single point with band energies, 3 runs (10 atoms, 96 k-points): from 12 s (bands at 36 k-points) to 22 s (bands at 224 k-points) on 16 vCPUs (AMD EPYC), summing to 49 s.", "BoltzTraP2, band interpolation and Boltzmann transport (10 atoms, 6 bands, 335 irreducible k-points): 8 s on 4 vCPUs (Intel Xeon).", "BoltzTraP2, band interpolation and search for valleys (10 atoms, 6 bands, 335 irreducible k-points): 5 s on 4 vCPUs (Intel Xeon).", "Together these used 14 vCPU-minutes."]}}